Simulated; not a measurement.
{"series": "Permittivity and gap: anatase TiO₂ with 1 N for O in 16 formula units, made neutral, in the lowest arrangement found, stress-free", "what_changes": "what makes it neutral", "about": "These values are gathered from the members' own records, and the series may have further members that aren't given here. A pair of members is compared in the methods that have both. The methods disagree on it if two put it in opposite orders, each by more than any stated margin, and it's otherwise too close to tell if one is within that margin. Signs are counted likewise. A percentage is null where the mean size is within the margin. Agreement between methods doesn't show that they're right.", "quantities": [{"quantity": "1000 over the mean static permittivity", "methods_and_checks": ["DFT in VASP at 0 K, in small ordered cells, from structures that the learned potential PET-MAD proposed. Each functional has its own relaxations. A ferroelectric cell's permittivity is that of one frozen domain. So a dopant or strain that makes it more polar can lower it here, and yet raise it at room temperature, by bringing the Curie point nearer. No such permittivity has a check against measurements. Of the checks against measurements that bear on such cells, r²SCAN+rVV10 passed 1 and missed 3, as the members' records say. It missed the check of changes with doping and alloying. A doped cell is one arrangement in one shape of cell, either of which can decide the sign of a change."], "members": [{"member": "1 F for O", "note": "By formal charges, its ions' shifts give a polarisation in µC/cm² of 1.8 in r²SCAN+rVV10, 1.9 in PBEsol and 1.8 in the LDA.", "r²SCAN+rVV10": 21.6, "PBEsol": 19.7, "LDA": 23.3}, {"member": "1 interstitial H", "note": "By formal charges, its ions' shifts give a polarisation in µC/cm² of 2.5 in r²SCAN+rVV10, 2.6 in PBEsol and 2.3 in the LDA.", "r²SCAN+rVV10": 21.1, "PBEsol": 19.7, "LDA": 23.1}], "agreement": {"margin": 0.4, "all methods": {"on_each_member's_sign": {"agree": 2, "disagree": 0}, "on_each_pair's_order": {"agree": 0, "disagree": 0, "too_close_to_tell": 1}}, "PBEsol against r²SCAN+rVV10": {"on_each_member's_sign": {"agree": 2, "disagree": 0}, "on_each_pair's_order": {"agree": 0, "disagree": 0, "too_close_to_tell": 1}, "mean_difference": -1.65, "mean_absolute_difference_as_percent_of_the_mean_size": 7.7, "mean_absolute_difference_in_changes_between_members_as_percent_of_their_mean_size": 100.0}, "LDA against r²SCAN+rVV10": {"on_each_member's_sign": {"agree": 2, "disagree": 0}, "on_each_pair's_order": {"agree": 0, "disagree": 0, "too_close_to_tell": 1}, "mean_difference": 1.85, "mean_absolute_difference_as_percent_of_the_mean_size": 8.7, "mean_absolute_difference_in_changes_between_members_as_percent_of_their_mean_size": 60.0}}}, {"quantity": "the permittivity between fields of ±1 MV/cm along the most polarisable axis", "methods_and_checks": ["DFT in VASP at 0 K, in small ordered cells, from structures that the learned potential PET-MAD proposed. Each functional has its own relaxations. Of the checks against measurements that bear on such cells, r²SCAN+rVV10 passed none and missed 1, as the members' records say. A doped cell is one arrangement in one shape of cell, either of which can decide the sign of a change."], "members": [{"member": "1 F for O", "r²SCAN+rVV10": 57.1, "PBEsol": 62.8, "LDA": 52.1}, {"member": "1 interstitial H", "r²SCAN+rVV10": 58.5, "PBEsol": 63.1, "LDA": 52.5}], "agreement": {"margin": 1.6, "all methods": {"on_each_member's_sign": {"agree": 2, "disagree": 0}, "on_each_pair's_order": {"agree": 0, "disagree": 0, "too_close_to_tell": 1}}, "PBEsol against r²SCAN+rVV10": {"on_each_member's_sign": {"agree": 2, "disagree": 0}, "on_each_pair's_order": {"agree": 0, "disagree": 0, "too_close_to_tell": 1}, "mean_difference": 5.15, "mean_absolute_difference_as_percent_of_the_mean_size": 8.9, "mean_absolute_difference_in_changes_between_members_as_percent_of_their_mean_size": null}, "LDA against r²SCAN+rVV10": {"on_each_member's_sign": {"agree": 2, "disagree": 0}, "on_each_pair's_order": {"agree": 0, "disagree": 0, "too_close_to_tell": 1}, "mean_difference": -5.5, "mean_absolute_difference_as_percent_of_the_mean_size": 9.5, "mean_absolute_difference_in_changes_between_members_as_percent_of_their_mean_size": null}}}, {"quantity": "the gap, in eV", "methods_and_checks": ["DFT in VASP at 0 K, in small ordered cells, from structures that the learned potential PET-MAD proposed. Each functional has its own relaxations, but for the hybrids and any G₀W₀, which are on the r²SCAN+rVV10 structures. Of the checks against measurements that bear on such cells, HSE06 passed 1 and missed none, as the members' records say. A doped cell is one arrangement in one shape of cell, either of which can decide the sign of a change."], "members": [{"member": "1 F for O", "r²SCAN+rVV10": 2.18, "PBEsol": 1.82, "LDA": 1.78, "HSE06": 3.19, "dielectric-dependent hybrid": 3.09}, {"member": "1 interstitial H", "r²SCAN+rVV10": 2.33, "PBEsol": 1.95, "LDA": 1.92, "HSE06": 3.4, "dielectric-dependent hybrid": 3.23}], "agreement": {"margin": 0.02, "all methods": {"on_each_member's_sign": {"agree": 2, "disagree": 0}, "on_each_pair's_order": {"agree": 1, "disagree": 0}}, "PBEsol against r²SCAN+rVV10": {"on_each_member's_sign": {"agree": 2, "disagree": 0}, "on_each_pair's_order": {"agree": 1, "disagree": 0}, "mean_difference": -0.37, "mean_absolute_difference_as_percent_of_the_mean_size": 16.4, "mean_absolute_difference_in_changes_between_members_as_percent_of_their_mean_size": 13.3}, "LDA against r²SCAN+rVV10": {"on_each_member's_sign": {"agree": 2, "disagree": 0}, "on_each_pair's_order": {"agree": 1, "disagree": 0}, "mean_difference": -0.405, "mean_absolute_difference_as_percent_of_the_mean_size": 18.0, "mean_absolute_difference_in_changes_between_members_as_percent_of_their_mean_size": 6.7}, "HSE06 against r²SCAN+rVV10": {"on_each_member's_sign": {"agree": 2, "disagree": 0}, "on_each_pair's_order": {"agree": 1, "disagree": 0}, "mean_difference": 1.04, "mean_absolute_difference_as_percent_of_the_mean_size": 46.1, "mean_absolute_difference_in_changes_between_members_as_percent_of_their_mean_size": 40.0}, "dielectric-dependent hybrid against r²SCAN+rVV10": {"on_each_member's_sign": {"agree": 2, "disagree": 0}, "on_each_pair's_order": {"agree": 1, "disagree": 0}, "mean_difference": 0.905, "mean_absolute_difference_as_percent_of_the_mean_size": 40.1, "mean_absolute_difference_in_changes_between_members_as_percent_of_their_mean_size": 6.7}}}]}